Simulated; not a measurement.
{"material": "amorphous Si₀.₉Al₀.₁N₁.₃ on Ga₂AsSb", "family": "amorphous insulators on silicon, germanium and other cubic channels", "design": {"channel": "Ga2AsSb", "host": "Si", "guest": "Al", "share": 0.1, "nitrogen": 1}, "what": "one periodic stack of amorphous Si₀.₉Al₀.₁N₁.₃ and Ga₂AsSb(001), with two interfaces", "formula": "Al8Ga48As20N112Sb20Si72", "method": "A stack is periodic, with two abrupt interfaces on Ga₂AsSb(001), and has no native oxide, interlayer, hydrogen or fixed charge. Both of the channel's faces end in Ga. The insulator has just enough extra anions to take the electrons of the faces' cut bonds. The channel is an unstrained, ordered cell of eight atoms, and not a random alloy. The insulator was melted and quenched between the faces by the learned potential PET-MAD, with every mass set to 25 u, under restraints that keep the channel whole, its back bonds free of anions, the anions apart and the film unpolarised. Then r²SCAN relaxed it for up to about eight steps at one k-point, with the channel's inner planes held, and lined up the two sides by the potentials at their atoms. The insulator's edges are medians over 6 cells of the glass alone, which PET-MAD quenched and r²SCAN relaxed. They are from PBE0 with 1/ε∞ of exact exchange, in one snapshot of PET-MAD's zero-point and 300 K vibrations. The channel's edges are HSE06's at r²SCAN's lattice, with the valence edge raised as spin–orbit coupling raises r²SCAN's. The code is our DFT code, but for the channel's lattice and spin–orbit shift and the glass's ε∞, which are VASP's.", "check_against_measurements": {"summary": "This method failed its check, against internal photoemission from one group on 12 channels and photoemission from seven groups on silicon. Between channels, a change in the insulator's conduction edge over the channel's valence edge was 0.68 eV off (root mean square), where 0.5 was allowed and predicting no change gives 0.70. A change of insulator was 0.69 eV off for electrons, against 0.64, and 0.87 for holes, against 0.92. Without silica, both were about twice as far off as predicting no change. Against internal photoemission, the conduction edges of insulators other than silica lay 0.5 eV too low on silicon, on average, and 0.5 eV too high on germanium. Barriers for holes were 0.7 eV too high on average, and Al₂O₃'s and HfO₂'s on silicon 0.9 to 2.3 eV too high. Nine of the alloy channels weren't compared, SiGe among them. The channel's gap, which the barrier for electrons subtracts, is unchecked, as are the density, the permittivity and the bonds.", "properties": {}}, "caveats": ["The potential feels no long-range field, and it sets where the ions near the interface end up, and so the interface's dipole. Melting eight pairs again in r²SCAN moved their mean barriers by up to 0.7 eV, and the standard errors leave that out.", "A stack has a gap if r²SCAN gives it over 0.3 eV at its one k-point. The others are averaged in, and the mean is unsound if they are the majority.", "By our own rule, a cell is partly crystallised if its cations' strongest Bragg peak is over half a perfect crystal's. Glassy ones have 0.15 to 0.4 of it, and some lie between.", "The hybrid's gaps of these glasses can miss those of real films by about 2 eV either way. Silica's is 9.9 eV against a measured 8.9 (Afanas'ev and Stesmans, 2000)."], "this_stack": {"electron_barrier_ev": 2.621, "hole_barrier_ev": 1.713, "r2scan_gap_at_one_k_point_ev": 1.044}, "mean_of_all_stacks": {"electron_barrier_ev": 2.517, "hole_barrier_ev": 1.819, "percent_with_a_gap": 60.0}, "partly_crystallised": false, "strongest_bragg_peak_of_the_cations": 0.119, "mean_atom_of_the_channel_faces": {"bonds_to_insulator_anions": 1.562, "bonds_to_insulator_cations": 0.125, "bonds_along_the_face": 0.0, "share_with_under_four_bonds": 0.438}, "largest_force_left_ev_angstrom": 0.11, "quench_ps": 13.8, "structure_from_learned_potential": {"lattice_angstrom": [[11.814, 0.0, 0.0], [0.0, 11.814, 0.0], [0.0, 0.0, 32.982]], "sites_fractional": [["Ga", 0.061, 0.9984, 0.4463], ["Ga", 0.2742, 0.2892, 0.4498], ["Ga", 0.9664, 0.4416, 0.4347], ["Ga", 0.2829, 0.702, 0.4658], ["Ga", 0.5755, 0.0586, 0.446], ["Ga", 0.7657, 0.2462, 0.4421], ["Ga", 0.4804, 0.4538, 0.4338], ["Ga", 0.7603, 0.7638, 0.4592], ["As", 0.1351, 0.3758, 0.3993], ["Sb", 0.3831, 0.1254, 0.4092], ["As", 0.1465, 0.8565, 0.4037], ["Sb", 0.3832, 0.628, 0.4012], ["As", 0.6353, 0.3643, 0.3986], ["Sb", 0.9024, 0.1122, 0.4039], ["As", 0.6414, 0.8817, 0.4101], ["Sb", 0.8745, 0.6299, 0.4078], ["Ga", 0.0153, 0.249, 0.357], ["Ga", 0.2417, 0.9977, 0.3603], ["Ga", 0.0134, 0.7549, 0.3597], ["Ga", 0.2421, 0.5079, 0.3566], ["Ga", 0.5064, 0.2444, 0.3575], ["Ga", 0.7521, 0.0029, 0.3596], ["Ga", 0.5173, 0.7598, 0.3596], ["Ga", 0.7428, 0.5059, 0.3584], ["As", 0.125, 0.125, 0.3134], ["Sb", 0.375, 0.375, 0.3134], ["As", 0.125, 0.625, 0.3134], ["Sb", 0.375, 0.875, 0.3134], ["As", 0.625, 0.125, 0.3134], ["Sb", 0.875, 0.375, 0.3134], ["As", 0.625, 0.625, 0.3134], ["Sb", 0.875, 0.875, 0.3134], ["Ga", 0.0087, 0.0, 0.2686], ["Ga", 0.2413, 0.25, 0.2686], ["Ga", 0.0087, 0.5, 0.2686], ["Ga", 0.2413, 0.75, 0.2686], ["Ga", 0.5087, 0.0, 0.2686], ["Ga", 0.7413, 0.25, 0.2686], ["Ga", 0.5087, 0.5, 0.2686], ["Ga", 0.7413, 0.75, 0.2686], ["As", 0.125, 0.375, 0.2239], ["Sb", 0.375, 0.125, 0.2239], ["As", 0.125, 0.875, 0.2239], ["Sb", 0.375, 0.625, 0.2239], ["As", 0.625, 0.375, 0.2239], ["Sb", 0.875, 0.125, 0.2239], ["As", 0.625, 0.875, 0.2239], ["Sb", 0.875, 0.625, 0.2239], ["Ga", 0.0087, 0.25, 0.1791], ["Ga", 0.2413, 0.0, 0.1791], ["Ga", 0.0087, 0.75, 0.1791], ["Ga", 0.2413, 0.5, 0.1791], ["Ga", 0.5087, 0.25, 0.1791], ["Ga", 0.7413, 0.0, 0.1791], ["Ga", 0.5087, 0.75, 0.1791], ["Ga", 0.7413, 0.5, 0.1791], ["As", 0.125, 0.125, 0.1343], ["Sb", 0.375, 0.375, 0.1343], ["As", 0.125, 0.625, 0.1343], ["Sb", 0.375, 0.875, 0.1343], ["As", 0.625, 0.125, 0.1343], ["Sb", 0.875, 0.375, 0.1343], ["As", 0.625, 0.625, 0.1343], ["Sb", 0.875, 0.875, 0.1343], ["Ga", 0.0093, 0.0009, 0.0869], ["Ga", 0.2468, 0.2446, 0.0885], ["Ga", 0.0168, 0.4936, 0.0936], ["Ga", 0.2422, 0.7527, 0.0864], ["Ga", 0.5054, 0.0063, 0.0875], ["Ga", 0.7387, 0.2507, 0.086], ["Ga", 0.5059, 0.5032, 0.0893], ["Ga", 0.7408, 0.7524, 0.0898], ["As", 0.1408, 0.3904, 0.0478], ["Sb", 0.3804, 0.1304, 0.0368], ["As", 0.1138, 0.8651, 0.0404], ["Sb", 0.3818, 0.6277, 0.042], ["As", 0.618, 0.3872, 0.042], ["Sb", 0.8735, 0.1247, 0.0388], ["As", 0.634, 0.8834, 0.0437], ["Sb", 0.8654, 0.601, 0.0519], ["Ga", 0.0223, 0.2704, 0.0083], ["Ga", 0.2268, 0.0012, 0.0003], ["Ga", 0.0107, 0.6692, 0.0019], ["Ga", 0.2502, 0.5085, 0.9919], ["Ga", 0.4794, 0.3083, 0.9926], ["Ga", 0.7596, 0.9678, 0.9901], ["Ga", 0.5473, 0.7361, 0.0027], ["Ga", 0.7379, 0.5124, 0.9943], ["N", 0.1777, 0.6769, 0.7751], ["N", 0.4327, 0.5059, 0.6894], ["N", 0.1153, 0.4614, 0.7513], ["N", 0.33, 0.0699, 0.5336], ["N", 0.0524, 0.2517, 0.7244], ["Si", 0.3119, 0.2932, 0.6311], ["N", 0.8032, 0.0045, 0.6565], ["N", 0.9958, 0.998, 0.6949], ["N", 0.7846, 0.1224, 0.8302], ["N", 0.3897, 0.2267, 0.8238], ["Si", 0.8776, 0.3485, 0.6522], ["N", 0.6656, 0.7595, 0.8098], ["N", 0.7864, 0.6791, 0.7522], ["Si", 0.7803, 0.3025, 0.7321], ["Al", 0.5059, 0.7596, 0.6091], ["Si", 0.7477, 0.3864, 0.5741], ["Si", 0.6459, 0.7956, 0.8614], ["N", 0.7799, 0.4803, 0.5329], ["Si", 0.3644, 0.5514, 0.6449], ["Si", 0.8004, 0.7259, 0.9451], ["N", 0.4229, 0.9762, 0.9254], ["Si", 0.7397, 0.0245, 0.7047], ["Al", 0.3873, 0.7078, 0.8519], ["Si", 0.0577, 0.6636, 0.9299], ["N", 0.9989, 0.3998, 0.5357], ["Si", 0.6871, 0.1588, 0.5275], ["Si", 0.3613, 0.469, 0.514], ["N", 0.2085, 0.4084, 0.9035], ["Si", 0.9419, 0.0542, 0.6524], ["Si", 0.5255, 0.0325, 0.744], ["Si", 0.3082, 0.056, 0.9131], ["N", 0.3005, 0.4367, 0.6223], ["Si", 0.3059, 0.7739, 0.6772], ["N", 0.7665, 0.7635, 0.5148], ["N", 0.3682, 0.2675, 0.6784], ["N", 0.8582, 0.2229, 0.9042], ["Al", 0.9261, 0.8694, 0.7118], ["N", 0.3819, 0.3915, 0.4702], ["Si", 0.846, 0.3703, 0.912], ["Si", 0.4074, 0.8577, 0.7838], ["N", 0.1985, 0.0854, 0.7277], ["N", 0.7289, 0.3589, 0.8721], ["Si", 0.2183, 0.3936, 0.781], ["N", 0.3341, 0.5032, 0.7762], ["Si", 0.322, 0.7095, 0.5408], ["N", 0.2674, 0.8991, 0.7904], ["Al", 0.6772, 0.4035, 0.82], ["Al", 0.0011, 0.946, 0.8033], ["Si", 0.33, 0.3432, 0.9226], ["N", 0.9638, 0.5744, 0.8042], ["N", 0.1199, 0.1937, 0.5586], ["N", 0.5554, 0.2048, 0.5444], ["Si", 0.7396, 0.7511, 0.7082], ["Si", 0.7729, 0.8215, 0.7817], ["N", 0.2503, 0.0407, 0.8646], ["N", 0.426, 0.134, 0.743], ["N", 0.0696, 0.7709, 0.6126], ["Si", 0.0974, 0.5642, 0.7877], ["Si", 0.4473, 0.2321, 0.8705], ["Si", 0.1283, 0.962, 0.7113], ["Si", 0.8198, 0.2448, 0.854], ["N", 0.7728, 0.8866, 0.7338], ["Si", 0.6124, 0.9661, 0.5838], ["N", 0.4042, 0.7199, 0.7982], ["Si", 0.1401, 0.7868, 0.8755], ["N", 0.6468, 0.6369, 0.5707], ["N", 0.2497, 0.631, 0.5752], ["Al", 0.1275, 0.8874, 0.5287], ["N", 0.7163, 0.0675, 0.9439], ["N", 0.6184, 0.3969, 0.5958], ["N", 0.1993, 0.0537, 0.9472], ["N", 0.352, 0.5683, 0.8693], ["N", 0.4451, 0.9433, 0.8258], ["Si", 0.9519, 0.9101, 0.9283], ["N", 0.7805, 0.2675, 0.5415], ["N", 0.9306, 0.3083, 0.8284], ["Si", 0.6371, 0.3939, 0.9195], ["N", 0.1529, 0.4755, 0.8267], ["N", 0.398, 0.2484, 0.592], ["N", 0.2193, 0.9208, 0.5799], ["Si", 0.7751, 0.8658, 0.6352], ["N", 0.9718, 0.0491, 0.9486], ["N", 0.0593, 0.8169, 0.9179], ["N", 0.8832, 0.9832, 0.8877], ["N", 0.5536, 0.5823, 0.7557], ["Si", 0.0849, 0.1565, 0.6062], ["N", 0.5714, 0.5255, 0.9095], ["Si", 0.0686, 0.2662, 0.672], ["N", 0.682, 0.142, 0.4751], ["N", 0.0295, 0.0965, 0.7977], ["Si", 0.0092, 0.3952, 0.7261], ["N", 0.9093, 0.6299, 0.5681], ["Al", 0.9873, 0.4543, 0.8418], ["N", 0.4722, 0.6064, 0.617], ["Si", 0.9588, 0.7648, 0.5787], ["N", 0.1759, 0.2418, 0.4897], ["N", 0.6832, 0.6565, 0.9721], ["Si", 0.5114, 0.3269, 0.5705], ["Si", 0.7704, 0.6263, 0.5468], ["N", 0.7133, 0.2948, 0.7806], ["Si", 0.8535, 0.5419, 0.7738], ["N", 0.8625, 0.4128, 0.6058], ["N", 0.0617, 0.8763, 0.7506], ["N", 0.8734, 0.3475, 0.4643], ["N", 0.9749, 0.8531, 0.5357], ["N", 0.134, 0.6092, 0.9709], ["Si", 0.8491, 0.0905, 0.9223], ["N", 0.8344, 0.7756, 0.6714], ["Si", 0.4938, 0.6334, 0.7125], ["N", 0.8463, 0.8586, 0.9604], ["N", 0.8549, 0.9027, 0.8101], ["Si", 0.7977, 0.9831, 0.8474], ["N", 0.2977, 0.3037, 0.747], ["Si", 0.2155, 0.5266, 0.8719], ["Si", 0.4361, 0.8381, 0.915], ["N", 0.3494, 0.3867, 0.9706], ["N", 0.1778, 0.229, 0.6388], ["N", 0.4182, 0.8043, 0.5617], ["Si", 0.8653, 0.3705, 0.5146], ["N", 0.4993, 0.3553, 0.7527], ["N", 0.0051, 0.397, 0.6735], ["Si", 0.3041, 0.9327, 0.8405], ["Si", 0.3178, 0.6461, 0.7666], ["N", 0.6343, 0.8666, 0.6189], ["Si", 0.4774, 0.4772, 0.7806], ["N", 0.3643, 0.6108, 0.5043], ["Si", 0.8261, 0.8817, 0.5421], ["Si", 0.3564, 0.9368, 0.5645], ["Si", 0.6634, 0.6327, 0.7842], ["N", 0.2538, 0.6546, 0.6534], ["Si", 0.4727, 0.4919, 0.8717], ["N", 0.7593, 0.422, 0.9472], ["N", 0.2904, 0.8161, 0.8753], ["N", 0.5141, 0.758, 0.8775], ["N", 0.9732, 0.4267, 0.898], ["Si", 0.7206, 0.1509, 0.7833], ["N", 0.9231, 0.6484, 0.9483], ["N", 0.4272, 0.8302, 0.6564], ["N", 0.5347, 0.4647, 0.8265], ["Si", 0.1262, 0.3217, 0.5299], ["N", 0.4684, 0.9005, 0.7411], ["N", 0.7772, 0.1364, 0.7353], ["Si", 0.31, 0.1773, 0.7166], ["Si", 0.1519, 0.814, 0.7864], ["Si", 0.6085, 0.1413, 0.924], ["N", 0.0953, 0.2058, 0.8808], ["N", 0.0855, 0.8387, 0.8314], ["N", 0.2346, 0.4174, 0.5383], ["N", 0.0902, 0.5234, 0.6028], ["N", 0.469, 0.4511, 0.5484], ["Si", 0.4345, 0.1358, 0.5616], ["N", 0.8777, 0.4253, 0.7444], ["N", 0.4425, 0.3638, 0.8895], ["Si", 0.0367, 0.2123, 0.8302], ["Si", 0.1396, 0.9019, 0.622], ["Si", 0.1559, 0.6551, 0.6144], ["Si", 0.5551, 0.5345, 0.5827], ["N", 0.3347, 0.2007, 0.9042], ["Si", 0.9656, 0.4955, 0.5788], ["Si", 0.4208, 0.2474, 0.7749], ["N", 0.0703, 0.263, 0.9546], ["N", 0.7702, 0.318, 0.6819], ["N", 0.1598, 0.2562, 0.802], ["Si", 0.0829, 0.338, 0.9106], ["N", 0.7126, 0.0101, 0.5486], ["N", 0.5981, 0.7365, 0.6982], ["N", 0.4779, 0.0122, 0.5836], ["N", 0.2311, 0.7858, 0.5088], ["Si", 0.0833, 0.1307, 0.933], ["N", 0.6639, 0.9392, 0.8582], ["N", 0.1257, 0.0128, 0.4956], ["N", 0.5974, 0.0031, 0.6984], ["N", 0.8433, 0.8439, 0.5918], ["N", 0.4901, 0.747, 0.95], ["Si", 0.2214, 0.4902, 0.5819], ["Al", 0.245, 0.1879, 0.8486], ["Si", 0.4055, 0.3769, 0.7122], ["N", 0.7165, 0.7292, 0.9009], ["N", 0.9643, 0.1996, 0.6404], ["Si", 0.5958, 0.6667, 0.9249], ["Si", 0.5227, 0.8693, 0.6927], ["N", 0.1273, 0.6388, 0.8843], ["N", 0.0471, 0.0173, 0.6174], ["N", 0.6018, 0.0671, 0.7878], ["N", 0.363, 0.7028, 0.7206], ["Si", 0.5611, 0.0223, 0.8369], ["N", 0.5781, 0.2705, 0.9435], ["Si", 0.1934, 0.1203, 0.5188], ["N", 0.5578, 0.1367, 0.8743], ["N", 0.1973, 0.8826, 0.6735], ["N", 0.742, 0.5304, 0.8043], ["Si", 0.1099, 0.1651, 0.7611]]}, "structure_after_r2scan": {"lattice_angstrom": [[11.814, 0.0, 0.0], [0.0, 11.814, 0.0], [0.0, 0.0, 32.982]], "sites_fractional": [["Ga", 0.0514, 0.9938, 0.4465], ["Ga", 0.2633, 0.2853, 0.4514], ["Ga", 0.9591, 0.4357, 0.4365], ["Ga", 0.2719, 0.7, 0.4665], ["Ga", 0.5666, 0.0523, 0.4461], ["Ga", 0.7559, 0.2412, 0.4435], ["Ga", 0.4719, 0.4502, 0.4362], ["Ga", 0.7507, 0.7592, 0.4598], ["As", 0.1288, 0.3731, 0.4], ["Sb", 0.3763, 0.1246, 0.4103], ["As", 0.1442, 0.8555, 0.4038], ["Sb", 0.3791, 0.6272, 0.4029], ["As", 0.6278, 0.3624, 0.3999], ["Sb", 0.8952, 0.1115, 0.4044], ["As", 0.6383, 0.8808, 0.4093], ["Sb", 0.8708, 0.6267, 0.4093], ["Ga", 0.0112, 0.2458, 0.3571], ["Ga", 0.2405, 0.9969, 0.3604], ["Ga", 0.0108, 0.753, 0.36], ["Ga", 0.2396, 0.5054, 0.3573], ["Ga", 0.5027, 0.2414, 0.358], ["Ga", 0.7498, 0.0018, 0.359], ["Ga", 0.515, 0.757, 0.3597], ["Ga", 0.7392, 0.5029, 0.3593], ["As", 0.125, 0.125, 0.3134], ["Sb", 0.375, 0.375, 0.3134], ["As", 0.125, 0.625, 0.3134], ["Sb", 0.375, 0.875, 0.3134], ["As", 0.625, 0.125, 0.3134], ["Sb", 0.875, 0.375, 0.3134], ["As", 0.625, 0.625, 0.3134], ["Sb", 0.875, 0.875, 0.3134], ["Ga", 0.0087, 0.0, 0.2686], ["Ga", 0.2413, 0.25, 0.2686], ["Ga", 0.0087, 0.5, 0.2686], ["Ga", 0.2413, 0.75, 0.2686], ["Ga", 0.5087, 0.0, 0.2686], ["Ga", 0.7413, 0.25, 0.2686], ["Ga", 0.5087, 0.5, 0.2686], ["Ga", 0.7413, 0.75, 0.2686], ["As", 0.125, 0.375, 0.2239], ["Sb", 0.375, 0.125, 0.2239], ["As", 0.125, 0.875, 0.2239], ["Sb", 0.375, 0.625, 0.2239], ["As", 0.625, 0.375, 0.2239], ["Sb", 0.875, 0.125, 0.2239], ["As", 0.625, 0.875, 0.2239], ["Sb", 0.875, 0.625, 0.2239], ["Ga", 0.0087, 0.25, 0.1791], ["Ga", 0.2413, 0.0, 0.1791], ["Ga", 0.0087, 0.75, 0.1791], ["Ga", 0.2413, 0.5, 0.1791], ["Ga", 0.5087, 0.25, 0.1791], ["Ga", 0.7413, 0.0, 0.1791], ["Ga", 0.5087, 0.75, 0.1791], ["Ga", 0.7413, 0.5, 0.1791], ["As", 0.125, 0.125, 0.1343], ["Sb", 0.375, 0.375, 0.1343], ["As", 0.125, 0.625, 0.1343], ["Sb", 0.375, 0.875, 0.1343], ["As", 0.625, 0.125, 0.1343], ["Sb", 0.875, 0.375, 0.1343], ["As", 0.625, 0.625, 0.1343], ["Sb", 0.875, 0.875, 0.1343], ["Ga", 0.0076, 0.0018, 0.0867], ["Ga", 0.2459, 0.2446, 0.088], ["Ga", 0.0135, 0.4962, 0.0935], ["Ga", 0.2406, 0.7526, 0.0869], ["Ga", 0.5041, 0.0075, 0.0875], ["Ga", 0.7368, 0.2512, 0.0861], ["Ga", 0.5037, 0.5048, 0.0896], ["Ga", 0.7388, 0.7529, 0.09], ["As", 0.1374, 0.3912, 0.0482], ["Sb", 0.3781, 0.1288, 0.0359], ["As", 0.1096, 0.8614, 0.0404], ["Sb", 0.3756, 0.6256, 0.0424], ["As", 0.6134, 0.3869, 0.0423], ["Sb", 0.8674, 0.1223, 0.0387], ["As", 0.6279, 0.8815, 0.0446], ["Sb", 0.8603, 0.6016, 0.0518], ["Ga", 0.013, 0.2726, 0.0099], ["Ga", 0.2256, 0.9956, 0.9996], ["Ga", 0.0053, 0.6786, 0.0036], ["Ga", 0.2412, 0.5078, 0.9922], ["Ga", 0.4714, 0.309, 0.9931], ["Ga", 0.7497, 0.9667, 0.991], ["Ga", 0.538, 0.7357, 0.0034], ["Ga", 0.7297, 0.5144, 0.9949], ["N", 0.1639, 0.6735, 0.7771], ["N", 0.4152, 0.5019, 0.6905], ["N", 0.1002, 0.4578, 0.7524], ["N", 0.3122, 0.0662, 0.535], ["N", 0.038, 0.2484, 0.7254], ["Si", 0.2952, 0.2891, 0.6315], ["N", 0.7873, 1.0, 0.6575], ["N", 0.9797, 0.9971, 0.6964], ["N", 0.7698, 0.1201, 0.8314], ["N", 0.376, 0.223, 0.8248], ["Si", 0.8618, 0.3462, 0.6527], ["N", 0.6507, 0.7566, 0.8106], ["N", 0.771, 0.6767, 0.7528], ["Si", 0.7648, 0.2985, 0.7332], ["Al", 0.49, 0.7548, 0.6096], ["Si", 0.731, 0.3834, 0.5748], ["Si", 0.6326, 0.7927, 0.8621], ["N", 0.7618, 0.477, 0.5336], ["Si", 0.3466, 0.5469, 0.6457], ["Si", 0.7882, 0.7242, 0.9459], ["N", 0.3989, 0.9674, 0.9286], ["Si", 0.7227, 0.0218, 0.7054], ["Al", 0.3743, 0.7035, 0.8526], ["Si", 0.0461, 0.6614, 0.9314], ["N", 0.9825, 0.3977, 0.5367], ["Si", 0.6719, 0.155, 0.5281], ["Si", 0.3468, 0.4654, 0.5152], ["N", 0.196, 0.4071, 0.9054], ["Si", 0.9255, 0.0507, 0.6533], ["Si", 0.5104, 0.0294, 0.7453], ["Si", 0.2924, 0.0536, 0.9142], ["N", 0.2823, 0.4324, 0.6232], ["Si", 0.2896, 0.7697, 0.6779], ["N", 0.7485, 0.7593, 0.5155], ["N", 0.3505, 0.2639, 0.6791], ["N", 0.8427, 0.2217, 0.9051], ["Al", 0.9092, 0.8671, 0.7115], ["N", 0.3709, 0.3871, 0.4719], ["Si", 0.8352, 0.3692, 0.9129], ["Si", 0.3937, 0.8534, 0.7852], ["N", 0.1835, 0.0817, 0.729], ["N", 0.7161, 0.3586, 0.873], ["Si", 0.2039, 0.3903, 0.7815], ["N", 0.3192, 0.4987, 0.7778], ["Si", 0.3059, 0.7053, 0.5418], ["N", 0.254, 0.8937, 0.7922], ["Al", 0.6624, 0.4017, 0.8208], ["Al", 0.9857, 0.9424, 0.8037], ["Si", 0.3178, 0.3408, 0.9237], ["N", 0.9489, 0.5714, 0.8051], ["N", 0.1018, 0.191, 0.5592], ["N", 0.5397, 0.2007, 0.5453], ["Si", 0.7234, 0.7489, 0.7088], ["Si", 0.7576, 0.8191, 0.7824], ["N", 0.2358, 0.0373, 0.8658], ["N", 0.4104, 0.1301, 0.744], ["N", 0.0519, 0.7666, 0.6138], ["Si", 0.0827, 0.5609, 0.7887], ["Si", 0.4339, 0.2294, 0.8715], ["Si", 0.1123, 0.9589, 0.7119], ["Si", 0.8056, 0.2438, 0.8543], ["N", 0.7562, 0.8845, 0.7347], ["Si", 0.5954, 0.9611, 0.5838], ["N", 0.3909, 0.7153, 0.7992], ["Si", 0.1264, 0.7836, 0.8764], ["N", 0.6315, 0.6339, 0.5733], ["N", 0.2324, 0.6279, 0.5761], ["Al", 0.1108, 0.8825, 0.5292], ["N", 0.7051, 0.0678, 0.9455], ["N", 0.6024, 0.3931, 0.597], ["N", 0.1859, 0.0563, 0.9491], ["N", 0.3386, 0.5651, 0.8708], ["N", 0.4312, 0.9389, 0.8277], ["Si", 0.9392, 0.9089, 0.9292], ["N", 0.7635, 0.2651, 0.542], ["N", 0.9182, 0.3055, 0.8295], ["Si", 0.6281, 0.3962, 0.9201], ["N", 0.1383, 0.4725, 0.828], ["N", 0.3823, 0.2442, 0.5927], ["N", 0.2029, 0.9159, 0.5808], ["Si", 0.7585, 0.8617, 0.6356], ["N", 0.9589, 0.0479, 0.9498], ["N", 0.0466, 0.8152, 0.9189], ["N", 0.8705, 0.9822, 0.8887], ["N", 0.5389, 0.5786, 0.7561], ["Si", 0.0679, 0.1525, 0.6068], ["N", 0.5581, 0.5242, 0.9103], ["Si", 0.052, 0.2623, 0.6726], ["N", 0.6704, 0.137, 0.476], ["N", 0.0166, 0.0929, 0.7992], ["Si", 0.9944, 0.3913, 0.7268], ["N", 0.8917, 0.6259, 0.5689], ["Al", 0.974, 0.4511, 0.8425], ["N", 0.4561, 0.602, 0.6188], ["Si", 0.9424, 0.7602, 0.5793], ["N", 0.1605, 0.2384, 0.4903], ["N", 0.6711, 0.657, 0.973], ["Si", 0.4959, 0.323, 0.5714], ["Si", 0.7531, 0.623, 0.5478], ["N", 0.6991, 0.2916, 0.7823], ["Si", 0.8389, 0.538, 0.7747], ["N", 0.8461, 0.4103, 0.6066], ["N", 0.0468, 0.8737, 0.7517], ["N", 0.8622, 0.3441, 0.4655], ["N", 0.9576, 0.8489, 0.5361], ["N", 0.1246, 0.6102, 0.9726], ["Si", 0.8371, 0.0896, 0.9233], ["N", 0.8188, 0.7725, 0.6721], ["Si", 0.4784, 0.6293, 0.7128], ["N", 0.8351, 0.8565, 0.9617], ["N", 0.8399, 0.8992, 0.8112], ["Si", 0.7838, 0.9805, 0.8486], ["N", 0.2838, 0.3002, 0.748], ["Si", 0.2021, 0.5235, 0.8729], ["Si", 0.4169, 0.8323, 0.9164], ["N", 0.3395, 0.3849, 0.9717], ["N", 0.1611, 0.2245, 0.6395], ["N", 0.4018, 0.8008, 0.5626], ["Si", 0.8491, 0.3677, 0.5154], ["N", 0.4856, 0.3519, 0.7534], ["N", 0.9891, 0.3935, 0.6745], ["Si", 0.2901, 0.9291, 0.8419], ["Si", 0.3036, 0.6421, 0.7675], ["N", 0.6178, 0.863, 0.6194], ["Si", 0.463, 0.4736, 0.781], ["N", 0.3486, 0.607, 0.5053], ["Si", 0.8086, 0.8779, 0.5429], ["Si", 0.3398, 0.9331, 0.5651], ["Si", 0.6488, 0.6299, 0.7844], ["N", 0.2368, 0.6507, 0.6545], ["Si", 0.4594, 0.4886, 0.8726], ["N", 0.75, 0.4238, 0.9479], ["N", 0.2776, 0.8117, 0.8766], ["N", 0.5014, 0.7525, 0.8794], ["N", 0.9617, 0.4259, 0.8988], ["Si", 0.7051, 0.1477, 0.7845], ["N", 0.9121, 0.6479, 0.9503], ["N", 0.4106, 0.8272, 0.6577], ["N", 0.5198, 0.4616, 0.8272], ["Si", 0.1096, 0.319, 0.5304], ["N", 0.4547, 0.897, 0.7429], ["N", 0.7594, 0.1345, 0.7362], ["Si", 0.2941, 0.1743, 0.7175], ["Si", 0.1373, 0.8109, 0.7874], ["Si", 0.6039, 0.1474, 0.9245], ["N", 0.0825, 0.2041, 0.8821], ["N", 0.071, 0.8357, 0.8325], ["N", 0.2182, 0.4145, 0.5387], ["N", 0.0734, 0.52, 0.6036], ["N", 0.4523, 0.4481, 0.5503], ["Si", 0.4184, 0.1319, 0.562], ["N", 0.8632, 0.4195, 0.7462], ["N", 0.4291, 0.361, 0.8905], ["Si", 0.0241, 0.2095, 0.8311], ["Si", 0.1224, 0.8973, 0.6226], ["Si", 0.1389, 0.6512, 0.6154], ["Si", 0.5392, 0.5308, 0.5843], ["N", 0.322, 0.1978, 0.9052], ["Si", 0.9493, 0.492, 0.5795], ["Si", 0.4066, 0.2442, 0.7757], ["N", 0.056, 0.263, 0.9558], ["N", 0.7564, 0.3166, 0.6833], ["N", 0.1467, 0.2533, 0.8029], ["Si", 0.0706, 0.3365, 0.9115], ["N", 0.6973, 0.0053, 0.5493], ["N", 0.582, 0.7342, 0.6995], ["N", 0.4616, 0.0082, 0.5839], ["N", 0.2164, 0.7827, 0.5094], ["Si", 0.0696, 0.1302, 0.9345], ["N", 0.6501, 0.9361, 0.8595], ["N", 0.1083, 0.0092, 0.497], ["N", 0.5811, 0.9993, 0.6996], ["N", 0.827, 0.8397, 0.5925], ["N", 0.475, 0.7434, 0.9515], ["Si", 0.2044, 0.4866, 0.5824], ["Al", 0.232, 0.1845, 0.8496], ["Si", 0.3912, 0.3724, 0.7126], ["N", 0.7038, 0.7279, 0.9018], ["N", 0.947, 0.1964, 0.6412], ["Si", 0.5808, 0.6666, 0.9248], ["Si", 0.5057, 0.8657, 0.6941], ["N", 0.1153, 0.6365, 0.886], ["N", 0.0304, 0.0133, 0.6185], ["N", 0.5864, 0.0641, 0.7893], ["N", 0.3477, 0.699, 0.7215], ["Si", 0.5473, 0.019, 0.8383], ["N", 0.5711, 0.2739, 0.9446], ["Si", 0.1762, 0.1171, 0.5196], ["N", 0.5438, 0.1331, 0.8764], ["N", 0.1799, 0.8784, 0.6744], ["N", 0.7274, 0.5284, 0.8051], ["Si", 0.0951, 0.1616, 0.7618]]}, "definitions": "The barrier for holes is the channel's valence edge less the insulator's, and that for electrons is the insulator's conduction edge less the channel's. By our own rule, the glass's valence edge passes over one filled level for every 20 anions, which in oxides usually puts it 0.2 to 0.7 eV under the highest, and with nitrogen can put it further. Its conduction edge passes over up to as many empty levels that are spread over fewer than ten atoms.", "run_times": ["r²SCAN and HSE06 on the channel's crystal in our DFT code (8 atoms): 91 s on 16 vCPUs (AMD EPYC).", "melt, quench and vibrations of the glass with PET-MAD, 6 runs (131 atoms): 1,105 to 1,220 s each on 4 vCPUs (Intel Xeon).", "r²SCAN relaxation of the glass in our DFT code, 6 runs (131 atoms): 86 to 969 s each on 16 vCPUs (AMD EPYC, Intel Xeon).", "levels of the glass in our DFT code, once with HSE06 and twice with dielectric-dependent PBE0, 6 runs (131 atoms): 149 to 343 s each on 16 vCPUs (AMD EPYC, Intel Xeon).", "melt and quench of the insulator on the channel with PET-MAD, 10 runs (280 atoms): 1,093 to 2,059 s each on 16 vCPUs (AMD EPYC).", "r²SCAN relaxation of the stack in our DFT code, 10 runs (280 atoms): 195 to 522 s each on 16 vCPUs (AMD EPYC, Intel Xeon)."]}